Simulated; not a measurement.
{"formula": "Sn3Sb4", "space_group": "R-3m", "property": "relaxed structure and formation energy", "method": {"name": "r²SCAN+rVV10", "program": "dft"}, "notes": ["A learned potential took the relaxation's first steps, and DFT finished it. No distortion of lower symmetry was looked for, except any that an order of spins or orbitals brings, so the crystal may be unstable against one.", "The values with spin–orbit coupling rest on a further run, with no atom moved. All the others leave it out.", "The hull is built from a list of measured and predicted phases of these elements, in the same method. Most of those were relaxed by a learned potential and then loosely by DFT, which in a few left the potential's cell as it was.", "The states at the Fermi level are averaged over about 0.1 eV.", "A label such as Sn1 counts that element's sites, in the structure's order.", "The formation energy is relative to grey Sn and rhombohedral Sb."], "structure": {"cell": {"a": 4.355, "c": 74.679}, "sites": [["Sn", "6c", 0, 0, 0.1048], ["Sn", "6c", 0, 0, 0.32], ["Sn", "6c", 0, 0, 0.3925], ["Sb", "6c", 0, 0, 0.0347], ["Sb", "6c", 0, 0, 0.1805], ["Sb", "6c", 0, 0, 0.2499], ["Sb", "6c", 0, 0, 0.4651]], "relaxed_in": "r²SCAN+rVV10", "before_relaxation": {"source": "a calculated one, made by putting other elements into a structure from the Materials Project or the Crystallography Open Database and relaxing it with the learned potential PET-OMat", "space_group": "R-3m", "cell": {"a": 4.417, "c": 76.575}, "sites": [["Sn", "6c", 0, 0, 0.1035], ["Sn", "6c", 0, 0, 0.3202], ["Sn", "6c", 0, 0, 0.3918], ["Sb", "6c", 0, 0, 0.0339], ["Sb", "6c", 0, 0, 0.1814], ["Sb", "6c", 0, 0, 0.2505], ["Sb", "6c", 0, 0, 0.4656]]}}, "values": {"formation_energy_eV_per_atom": 0.006, "energy_above_hull_meV_per_atom": 19, "cohesive_energy_eV_per_atom": 3.08, "band_gap_eV": 0.0, "states_at_fermi_level_per_eV_per_atom": 0.33, "unenhanced_sommerfeld_coefficient_mJ_per_K2_per_mol_of_atoms": 0.78, "density_g_per_cm3": 6.85, "volume_Å3_per_atom": 29.21, "magnetic_order": "none", "formation_energy_with_spin_orbit_eV_per_atom": 0.009, "band_gap_with_spin_orbit_eV": 0.0, "states_at_fermi_level_with_spin_orbit_per_eV_per_atom": 0.31, "dimensions_of_bonding": 3, "is_polar": false, "nearest_neighbours_Å": {"Sb–Sb": 2.97, "Sn–Sb": 2.98}, "neighbours": {"Sn1 and Sn3": "6 Sb at 2.98 to 3.22 Å [octahedron, angles 85 to 94°]", "Sn2": "3 Sb at 2.98 Å and 3 Sn at 3.20 Å", "Sb1 and Sb3": "6 Sn at 2.98 to 3.11 Å [octahedron]", "Sb2": "6 Sb (3 at 2.97 and 3 at 3.25 Å) [octahedron, angles 84 to 94°]", "Sb4": "3 Sb at 2.97 Å and 3 Sn at 3.22 Å"}, "lowest_mixture_of_other_formulas": [{"formula": "SnSb", "space_group": "C2/m", "share_of_atoms": 0.857, "formation_energy_eV_per_atom": -0.014, "structure_is_by_analogy": true}, {"formula": "Sb", "share_of_atoms": 0.143}], "energy_above_that_mixture_meV_per_atom": 19}, "notes_on_the_results": {"notes": ["Another structure of this formula, one built by analogy with a form of Sn₃As₄, in space group P-43m, lies 30 meV per atom above the crystal.", "No moments survive from a start with parallel spins."], "on_the_method": {"known_error": "On compounds with a large volume per atom in our tests, it missed measured formation enthalpies by 0.06 eV per atom and volumes by 1.7% on average. Its competing phases and elements may have used any of our builds. Put on one zero, their energies agreed within 0.13 meV per atom in nine of ten, but about one magnetic run in fifty ended in another state."}}, "run_times": {"relaxation_and_ground_state": ["r²SCAN+rVV10 single point, 3 runs (14 atoms): from 7 s (100 k-points, light settings) to 31 s (100 k-points, spin-polarised, light settings) on 4 vCPUs, summing to 47 s.", "r²SCAN+rVV10 relaxation (14 atoms, 121 k-points, 8 steps): 27 s on 4 vCPUs (AMD EPYC 9R45).", "r²SCAN+rVV10 relaxation (14 atoms, 289 k-points, 6 steps): 4 s on one H100 GPU.", "r²SCAN+rVV10 single point with band energies (14 atoms, 169 k-points, bands at 60 k-points): 29 s on 4 vCPUs (AMD EPYC 9R45).", "r²SCAN+rVV10 single point with density of states (14 atoms, 49 k-points, 392-point k-mesh for the density of states): 17 s on 4 vCPUs (AMD EPYC 9R45).", "r²SCAN+rVV10+SOC single point with density of states (14 atoms, 49 k-points, 392-point k-mesh for the density of states): 31 s on 16 vCPUs (Intel Xeon).", "Together these used 16 vCPU-minutes and 4 s of an H100."]}}